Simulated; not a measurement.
{"formula": "CsEuVS4", "space_group": "P2_1/m", "property": "Mössbauer parameters", "of": {"nucleus": "151Eu"}, "method": {"name": "r²SCAN+rVV10", "program": "dft", "known_error": "In our tests its isomer shifts missed 26 measured ones by 1.3 mm/s on average, of a range of 14."}, "notes": ["The parameters are for atoms at rest. Velocities are for the γ ray of 21.54 keV. The coupling is eQVzz, for the ground level's tabulated quadrupole moment Q of +903 mb (Stone, IAEA, INDC(NDS)-0833, 2021).", "The isomer shift is against EuF₃, from the density at the nucleus by a straight line that is fitted to the measured shifts of 26 sites. It spreads the shifts of Eu(II) about half as widely again as they are measured. For Eu(III) it has held only in oxides and a fluoride. Beside Cl and Br, r²SCAN left that ion partly divalent, and its shift 4 mm/s too low. We haven't compared this nucleus's calculated couplings with measured ones.", "Spin–orbit coupling is left out, which can move the gradients at and beside Eu. In our tests it moved some heavy elements' by next to nothing, and Bi's in Bi₂Se₃ by over half.", "The gradients are those of the magnetic state, whose order, uneven filling of the orbitals or slight distortion can give a site a gradient or an asymmetry that the structure's symmetry forbids.", "The remaining notes are on the crystal's structure and ground state.", "r²SCAN can make the volume of a compound of divalent Eu 5% too small.", "r²SCAN puts europium's filled 4f states too high, so the real gap may be much wider than r²SCAN's.", "r²SCAN+rVV10 can choose the wrong magnetic order, or give one to a crystal that really has none."], "caution": "The crystal's structure or ground state is in some doubt; see the notes after the results.", "values": {"sites": {"Eu": {"isomer_shift_mm_per_s": -9.9, "quadrupole_coupling_mm_per_s": 10.52, "Vzz_1e21_V_per_m2": 8.37, "asymmetry": 0.71, "Vzz_axis": "along b"}}}, "structure": {"cell": {"a": 6.5, "b": 6.682, "c": 9.459, "beta": 109.22}, "sites": [["Cs", "2e", 0.214, 0.25, 0.4315], ["Eu", "2e", 0.2705, 0.25, 0.9589], ["V", "2e", 0.6981, 0.25, 0.8253], ["S", "2e", 0.8934, 0.25, 0.0571], ["S", "2e", 0.8987, 0.25, 0.6847], ["S", "4f", 0.5174, 0.0045, 0.2163]], "relaxed_in": "r²SCAN+rVV10", "starting_structure": "a guess, made by putting other elements into another crystal's structure, and relaxing or resizing it with learned potentials"}, "ground_state": {"method": "r²SCAN+rVV10", "program": "dft", "energy_above_hull_meV_per_atom": 0, "magnetic_order": "ferromagnetic", "kind_of_order_is_decided_in_this_method": false}, "notes_on_the_results": {"notes": ["No hyperfine field is given, since in our tests at Eu and Gd its contact part was 3 to 8 times the whole measured field.", "The remaining notes are on the crystal's structure and ground state.", "Learned potentials relaxed some other structures of this formula and put them higher, and DFT didn't calculate them, so one may still be lower.", "The magnetic order is undecided, since the lowest states are too close to rank with confidence."]}, "run_times": {"this_property": ["r²SCAN+rVV10 single point with electric field gradients (14 atoms, 120 k-points, spin-polarised): 50 s on 16 vCPUs (Intel Xeon)."]}}